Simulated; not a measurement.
{"formula": "RuP4", "space_group": "P-1", "property": "lattice thermal conductivity", "of": {"temperature_K": 600}, "method": {"name": "the phonons' Boltzmann equation with three-phonon, four-phonon and isotope scattering, and wave-like tunnelling between branches, on forces from r²SCAN", "program": "The DFT code, phono3py 4.13 and FourPhonon 1.3, with our own scripts for the force constants", "known_error": "In our test of r²SCAN near 300 K on 44 crystals that are bonded in three dimensions, it lay typically 13% above single crystals' measured values and 50% above polycrystals', and one in ten was off by a factor of 2."}, "notes": ["The conductivity is a mean over directions, for the perfect lattice as it is at 0 K, whether or not that survives to this temperature.", "The force constants were fitted to the forces in 142 randomly displaced supercells, with Born charges found by perturbation theory with r²SCAN.", "The strongest bonds set the cubic forces' share, which says little of a loosely held atom.", "The carriers' medians are weighted by the heat that each mode carries, and that of the free path needn't be the product of the other two. These medians follow whichever modes still carry the heat, so more scattering can raise them.", "Branches are counted from the lowest at each wavevector.", "The phonons' mesh has 539 wavevectors, and a listed mode's share of the heat is that of all its equivalent wavevectors together. The modes nearest Γ also stand for the longer waves that the mesh misses, so their shares, and those of the lowest frequencies, depend on the mesh.", "Tunnelling between branches is in the conductivity, and is left out of the shares of the heat and of the medians.", "The grains' walls are taken to scatter every phonon. The values by axis within one grain have the bulk crystal's tunnelling.", "An element's sites are numbered in the order in which the structure lists them.", "Wavevectors q are in the reciprocal axes of the conventional cell.", "The remaining notes are on the crystal's structure and ground state.", "The gap in r²SCAN is typically 20 to 30% too narrow, by our tests."], "structure": {"cell": {"a": 4.732, "b": 7.17, "c": 7.548, "alpha": 111.1, "beta": 90.37, "gamma": 100.52}, "sites": [["Ru", "1a", 0, 0, 0], ["Ru", "2i", 0.0587, 0.6265, 0.3291], ["P", "2i", 0.1787, 0.1616, 0.7849], ["P", "2i", 0.2059, 0.7042, 0.8759], ["P", "2i", 0.273, 0.4272, 0.4508], ["P", "2i", 0.3409, 0.914, 0.5625], ["P", "2i", 0.3912, 0.1691, 0.2316], ["P", "2i", 0.4016, 0.6317, 0.0993]], "relaxed_in": "r²SCAN", "starting_structure": "a measured one from the Crystallography Open Database"}, "values": {"conductivity_W_per_m_K": 13, "conductivity_by_axis_W_per_m_K": {"a": 13, "b": 13, "c": 12}, "principal_conductivities_W_per_m_K": [12, 13, 13], "isotopically_pure_conductivity_W_per_m_K": 13, "conductivity_in_100_nm_grains_W_per_m_K": 7.9, "conductivity_by_axis_within_one_100_nm_grain_W_per_m_K": {"a": 8.2, "b": 8.0, "c": 7.7}, "frequency_below_which_heat_is_carried_in_100_nm_grains_cm-1": {"50%": 119, "90%": 220}, "percent_of_heat_by_the_lowest_three_branches_in_100_nm_grains": 69, "lattice_thermal_diffusivity_mm2_per_s": 5.1, "isochoric_heat_capacity_MJ_per_m3_K": 2.51, "heat_carriers": {"median_free_path_nm": 55, "median_speed_km_per_s": 4.3, "median_lifetime_ps": 11, "percent_of_heat_capacity_that_carries_half_the_heat": 1.2}, "frequency_below_which_heat_is_carried_cm-1": {"50%": 98, "90%": 186}, "percent_of_heat_by_frequency_cm-1": {"0 to 50": 16, "50 to 75": 18, "75 to 100": 18, "100 to 125": 16, "125 to 150": 11, "150 to 175": 8, "175 to 200": 4, "200 to 225": 2, "225 to 250": 2, "over 250": 4}, "percent_of_heat_by_branch": {"1": 34, "2": 24, "3": 21, "4": 4, "5": 3, "6": 2, "7 to 45": 11}, "modes_that_carry_the_most_heat": [{"branch": 1, "at": "q = (1/11, 0, 0)", "equivalent_wavevectors": 2, "frequency_cm-1": 33, "speed_km_per_s": 5.5, "lifetime_ps": 60, "percent_of_heat": 1.6}, {"branch": 3, "at": "q = (1/11, 0, 0)", "equivalent_wavevectors": 2, "frequency_cm-1": 49, "speed_km_per_s": 7.5, "lifetime_ps": 29, "percent_of_heat": 1.5}, {"branch": 3, "at": "q = (0, 0, 1/7)", "equivalent_wavevectors": 2, "frequency_cm-1": 51, "speed_km_per_s": 7.3, "lifetime_ps": 29, "percent_of_heat": 1.5}, {"branch": 1, "at": "q = (1/11, 0, −1/7)", "equivalent_wavevectors": 2, "frequency_cm-1": 38, "speed_km_per_s": 4.2, "lifetime_ps": 97, "percent_of_heat": 1.4}, {"branch": 3, "at": "q = (0, 1/7, 0)", "equivalent_wavevectors": 2, "frequency_cm-1": 58, "speed_km_per_s": 7.8, "lifetime_ps": 24, "percent_of_heat": 1.4}, {"branch": 1, "at": "q = (0, 1/7, −1/7)", "equivalent_wavevectors": 2, "frequency_cm-1": 34, "speed_km_per_s": 4.5, "lifetime_ps": 60, "percent_of_heat": 1.2}, {"branch": 1, "at": "q = (0, 1/7, 0)", "equivalent_wavevectors": 2, "frequency_cm-1": 34, "speed_km_per_s": 5.0, "lifetime_ps": 49, "percent_of_heat": 1.2}, {"branch": 3, "at": "q = (0, 1/7, −1/7)", "equivalent_wavevectors": 2, "frequency_cm-1": 63, "speed_km_per_s": 7.7, "lifetime_ps": 20, "percent_of_heat": 1.2}], "heat_capacity_weighted_anharmonic_linewidth_percent_of_frequency": 0.79, "cubic_forces_at_classical_thermal_displacements_percent_of_harmonic": 16, "four_phonon_percent_of_heat_carrying_phonons_scattering": 4, "tunnelling_percent_of_conductivity": 2}, "ground_state": {"method": "r²SCAN", "program": "dft", "energy_above_hull_meV_per_atom": 0, "magnetic_order": "none"}, "notes_on_the_results": {"notes": ["The direction of the lowest principal value lies 25° from the normal to a and b.", "The conductivity would be 4% higher without four-phonon scattering, and unchanged in the relaxation-time approximation.", "Our own correction for the longest sound waves, which phono3py's mesh samples poorly, gives 11% of the conductivity.", "By the fitted force constants, the lowest optical mode at Γ is 182 cm⁻¹, with 79% of its kinetic energy on Ru (79% on Ru2) and 21% on P; and the lowest mode of the waves that double the cell, at q = (0, 1/2, 0), is 110 cm⁻¹, moving the atoms mostly along c, with 53% of its kinetic energy on Ru (53% on Ru2) and 47% on P (13% on P3 and 12% on P6).", "A separate calculation of its harmonic spectrum, by frozen waves, found no imaginary mode at its own wavevectors."]}, "run_times": {"this_property": ["Drawing of randomly displaced supercells: 3 s on 4 vCPUs (AMD EPYC).", "r²SCAN single point, 136 runs: from 8 s (45 atoms, 12 k-points) to 36 s (75 atoms, 2×2×2 k-mesh) on 16 vCPUs, summing to 33 min.", "r²SCAN single point, 10 runs (45 atoms): from 16 s (2×2×2 k-mesh) to 22 s (8 k-points) on 4 vCPUs (AMD EPYC), summing to 3.2 min.", "r²SCAN DFPT permittivity and Born charges with their ground state (15 atoms, 72 k-points, 240-point k-mesh for the density and further k-points of its own for the field's response): 1.9 min on 16 vCPUs (AMD EPYC).", "phono3py and FourPhonon, phonon Boltzmann transport with three-phonon scattering and randomly sampled four-phonon processes, after a fit of force constants to given forces (15 atoms, 539 three-phonon q-points): 9.2 min on 16 vCPUs (Intel Xeon).", "Together these used 12 vCPU-hours."]}}